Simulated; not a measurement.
{"formula": "BaCa2Ag2In2", "space_group": "R-3m", "property": "orbital make-up of the electronic states", "method": {"name": "r²SCAN, with Löwdin's projections of the states", "program": "our DFT code", "known_error": "In our tests on 61 crystals, our DFT code and VASP agreed within 0.05 eV on a centre and 1 point on a share nine times in ten, but another choice of orbitals often changes a share by 10 to 60% of itself, and typically moves a centre by 0.1 eV, or by 0.3 for an early metal's d and 0.7 for a metal's p."}, "notes": ["Our DFT code projects the states on free atoms' orbitals, made orthogonal by Löwdin's method, and our own script averages over energy, so counts and shares are approximate.", "A shell's centre is the mean energy of the middle 80% of its filled states, over all its element's atoms, and its marks are the means around their 10% and 90% points. Its count includes its share of the bonds, so a formally empty shell has one too.", "Energies are from the Fermi level, and states are counted down to −12 eV, or −17 for Ba 5p, In 5s and In 5p. A shell may have gaps between its marks, so its centre is a mean and needn't be a level. Weight in a distant band can pull a mark far out, and the centre too.", "Densities of states are of both spins, and are converged to about 5%, except beside narrow peaks and in dips. Those at the Fermi level are averaged over about 0.1 eV, so beside a steep edge they take in its tail.", "The rest of the states lies in shells that aren't named, such as most elements' outer s, or in no orbital, as between the atoms. Most metals' empty p shells aren't projected on, so their neighbours' counts and shares take in part of that weight.", "The empty d shells of Ba and Ca are projected on for the shares, and not for the counts.", "The d shells of Ba and Ca are wide enough to take in part of the neighbours' states, so their weight at the Fermi level can be too high.", "These states are calculated without spin–orbit coupling, which would split Ba 5p and In 5p."], "values": {"filled_shells": {"Ba 5p": {"electrons_per_atom": 6.0, "centre_eV": -13.91, "lower_mark_eV": -14.1, "upper_mark_eV": -13.9}, "Ag 4d": {"electrons_per_atom": 9.8, "centre_eV": -4.72, "lower_mark_eV": -5.2, "upper_mark_eV": -4.3}, "In 5s": {"electrons_per_atom": 1.6, "centre_eV": -5.3, "lower_mark_eV": -6.5, "upper_mark_eV": -1.9}, "In 5p": {"electrons_per_atom": 3.3, "centre_eV": -1.17, "lower_mark_eV": -3.9, "upper_mark_eV": -0.1}}, "states_at_the_fermi_level_per_eV_per_atom": 0.93, "mean_states_per_eV_per_atom_in_ranges_from_the_fermi_level": {"−1.5 to 0 eV": 0.61, "−0.3 to 0 eV": 1.11, "0 to 0.3 eV": 0.45, "0 to 1.5 eV": 0.46}, "shares_at_the_fermi_level_percent": {"In 5p": 62, "Ca 3d": 17, "Ba 5d": 10, "Ag 4d": 3, "In 5s": 1, "the rest": 8}, "states_at_the_fermi_level_per_eV_per_atom_of_its_element": {"Ba 5d": 0.65, "Ca 3d": 0.56, "Ag 4d": 0.084, "In 5s": 0.024, "In 5p": 2.0}}, "structure": {"cell": {"a": 4.891, "c": 31.678}, "sites": [["Ba", "3a", 0, 0, 0], ["Ca", "6c", 0, 0, 0.1288], ["Ag", "6c", 0, 0, 0.4119], ["In", "6c", 0, 0, 0.2518]], "relaxed_in": "r²SCAN", "starting_structure": "a calculated one from the Alexandria database"}, "ground_state": {"method": "r²SCAN", "program": "our DFT code", "energy_above_hull_meV_per_atom": 78, "magnetic_order": "none"}, "notes_on_the_results": {"notes": ["Within 1.5 eV of the Fermi level the density of states, per eV and atom and averaged over about 0.1 eV, is highest (1.18) at −0.05 eV. It stays above half of that from −0.47 to +0.08 eV. Within 1.5 eV of the Fermi level it is lowest (0.24) at the lower end of that range."]}, "run_times": {"this_property": ["Our DFT code, r²SCAN single point with density of states, 2 runs (7 atoms, 9×9×9 k-mesh, 16×16×16 k-mesh for the density of states): 44 to 46 s each on 16 vCPUs (Intel Xeon).", "Of these, the runs added for the analysis of the shells (methods run: r²SCAN) used 12 vCPU-minutes.", "Of these, the runs added for the analysis of the Fermi level (methods run: r²SCAN) used 12 vCPU-minutes.", "A calculation may also rest on runs that weren't added for it."]}}